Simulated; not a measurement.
{"formula": "La2AuAlSe5", "space_group": "Cmc2_1", "property": "spin–orbit splittings at the band edges", "method": {"name": "r²SCAN with spin–orbit coupling", "program": "dft", "known_error": "In our tests on 11 semiconductors with no atom heavier than tellurium, r²SCAN's split-off energies were typically 5% under the measured ones (in Carrier and Wei, arXiv:cond-mat/0403409), while its gaps are usually too narrow, and its spin splittings have had only one test against measurement (Sakano et al., arXiv:1205.3005)."}, "notes": ["The bands, and so the gap, were made self-consistent with spin–orbit coupling, with no atom moved.", "Coordinates of k are in the reciprocal axes of the conventional cell.", "The remaining notes are on the crystal's structure and ground state.", "The gap in r²SCAN+rVV10 is typically 20 to 30% too narrow, by our tests."], "structure": {"cell": {"a": 4.195, "b": 18.317, "c": 11.651}, "sites": [["La", "4a", 0, 0.1166, 0], ["La", "4a", 0, 0.1137, 0.3838], ["Au", "4a", 0, 0.2492, 0.5919], ["Al", "4a", 0, 0.4095, 0.2142], ["Se", "4a", 0, 0.0371, 0.6354], ["Se", "4a", 0, 0.307, 0.3454], ["Se", "4a", 0, 0.3215, 0.0412], ["Se", "4a", 0, 0.3683, 0.6924], ["Se", "4a", 0, 0.4897, 0.3945]], "relaxed_in": "r²SCAN+rVV10", "starting_structure": "a calculated one from the Alexandria database"}, "values": {"r²SCAN_gap_without_the_coupling_eV": 1.43, "r²SCAN_gap_with_the_coupling_eV": 1.39, "valence_top_at": "near k = (0.11, 0, 0)", "conduction_bottom_at": "Γ", "valence_spin_splitting_meV": 40, "valence_spin_splitting_coefficient_α_eV_Å": 0.23, "conduction_spin_splitting_meV": 0, "conduction_spin_splitting_coefficient_α_eV_Å": "under 0.05"}, "ground_state": {"method": "r²SCAN+rVV10", "program": "dft", "energy_above_hull_meV_per_atom": 80, "magnetic_order": "none"}, "notes_on_the_results": {"notes": ["Without the coupling, neither edge is a threefold level that lies clear of the other bands, so no split-off energy is given.", "Spins at the valence edge: the band's two branches lie 40 meV apart. The edge lies 0.166 Å⁻¹ from Γ, where time reversal makes them meet, and 20 meV higher than the band there. Near Γ they part by 2αk, with a linear coefficient α of 0.23 eV Å along [1 0 0] and next to nothing across it. The spins keep mostly to one axis, along [0 1 0]. Their component along it makes up 99% of their squared length, with each direction of k weighted by its splitting squared. Rashba's pattern makes up 62% of the spins' squared length, with the same weights.", "Spins at the conduction edge: the band's two branches lie within 1 meV of each other. Near Γ they have no splitting that is linear in k, or one with a coefficient under 0.05 eV Å. The fit gives about 0.018, which is too small to be resolved here."]}, "run_times": {"this_property": ["r²SCAN single point, 2 runs (18 atoms): 19 s (24 k-points) and 47 s (80 k-points) on 4 vCPUs (AMD EPYC).", "r²SCAN single point with band energies (18 atoms, 24 k-points, bands at 49 k-points): 22 s on 16 vCPUs (AMD EPYC).", "r²SCAN single point with band energies, 2 runs (18 atoms, 24 k-points): 34 s (bands at 14 k-points) and 47 s (bands at 17 k-points) on 4 vCPUs (AMD EPYC).", "r²SCAN+SOC single point with band energies (18 atoms, 24 k-points, with a search for the band edges over many further k-points): 2.8 min on 16 vCPUs (AMD EPYC).", "Together these used 60 vCPU-minutes."]}}